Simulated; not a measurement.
{"formula": "Sc3Cu8In", "space_group": "P3m1", "property": "relaxed structure and formation energy", "method": {"name": "r²SCAN", "program": "dft", "known_error": "On alloys and other crystals with few anions or none in our tests, it missed measured formation enthalpies by 0.05 eV per atom and volumes by 1.5% on average. Its competing phases and elements may have used any of our builds. Put on one zero, their energies agreed within 0.13 meV per atom in nine of ten, but about one magnetic run in fifty ended in another state."}, "notes": ["A learned potential took the relaxation's first steps, and DFT finished it. No distortion of lower symmetry was looked for, except any that an order of spins or orbitals brings, so the crystal may be unstable against one.", "The hull is built from a list of measured and predicted phases of these elements, in the same method. Most of those were relaxed by a learned potential and then loosely by DFT, which in a few left the potential's cell as it was.", "In our tests the cohesive energies of 22 transition metals missed by 0.4 eV per atom on average, and a compound carries its elements' errors in proportion.", "The states at the Fermi level are averaged over about 0.1 eV.", "A label such as Sc1 counts that element's sites, in the structure's order.", "The formation energy is relative to hcp Sc (ferromagnetic in r²SCAN, unlike the real metal; the moments lower that metal by about 40 meV per Sc atom), fcc Cu and tetragonal In.", "Our list of phases has no other structure of this formula, so none was compared."], "values": {"formation_energy_eV_per_atom": -0.252, "energy_above_hull_meV_per_atom": 31, "cohesive_energy_eV_per_atom": 4.06, "band_gap_eV": 0.0, "states_at_fermi_level_per_eV_per_atom": 0.52, "unenhanced_sommerfeld_coefficient_mJ_per_K2_per_mol_of_atoms": 1.23, "density_g_per_cm3": 7.17, "volume_Å3_per_atom": 14.62, "magnetic_order": "none", "dimensions_of_bonding": 3, "is_polar": true, "nearest_neighbours_Å": {"Cu–Cu": 2.46, "Sc–Cu": 2.86, "Cu–In": 2.88}, "neighbours": {"Sc1": "12 Cu (3 at 2.89, 3 at 2.91 and 6 at 2.97 Å), 3 In at 3.01 Å and 1 Sc at 3.10 Å", "Sc2": "12 Cu (6 at 2.90, 3 at 2.91 and 3 at 2.92 Å) and 4 Sc (3 at 3.09 and 1 at 3.10 Å)", "Sc3": "12 Cu (6 at 2.86, 3 at 2.94 and 3 at 2.98 Å), 1 In at 3.04 Å and 3 Sc at 3.09 Å", "Cu1": "6 Cu (3 at 2.47 and 3 at 2.50 Å) and 6 Sc (3 at 2.92 and 3 at 2.94 Å) [icosahedron]", "Cu2": "6 Cu (3 at 2.52 and 3 at 2.53 Å), 3 In at 2.91 Å and 3 Sc at 2.91 Å [icosahedron]", "Cu3": "6 Cu at 2.46 to 2.53 Å, 1 In at 2.88 Å and 5 Sc (2 at 2.90, 2 at 2.97 and 1 at 2.98 Å) [icosahedron]", "Cu4": "6 Cu (2 at 2.47, 1 at 2.50 and 3 at 2.52 Å), 4 Sc (2 at 2.86, 1 at 2.89 and 1 at 2.91 Å) and 2 In at 2.98 Å [icosahedron]", "In": "12 Cu (3 at 2.88, 3 at 2.91 and 6 at 2.98 Å) and 4 Sc (3 at 3.01 and 1 at 3.04 Å)"}, "lowest_mixture_of_other_formulas": [{"formula": "Sc2Cu7", "space_group": "C2/m", "share_of_atoms": 0.545, "formation_energy_eV_per_atom": -0.219, "structure_is_from": "our own calculations"}, {"formula": "Sc2Cu2In", "space_group": "P4/mbm", "share_of_atoms": 0.227, "formation_energy_eV_per_atom": -0.419, "structure_is_from": "the Materials Project"}, {"formula": "ScCu4In", "space_group": "F-43m", "share_of_atoms": 0.227, "formation_energy_eV_per_atom": -0.3, "structure_is_from": "the Materials Project"}], "energy_above_that_mixture_meV_per_atom": 31}, "structure": {"cell": {"a": 4.984, "c": 8.157}, "sites": [["Sc", "1a", 0, 0, 0], ["Sc", "1a", 0, 0, 0.3802], ["Sc", "1b", "1/3", "2/3", 0.5188], ["Cu", "1c", "2/3", "1/3", 0.4426], ["Cu", "1c", "2/3", "1/3", 0.9439], ["Cu", "3d", 0.4981, 0.5019, 0.1976], ["Cu", "3d", 0.8349, 0.1651, 0.6917], ["In", "1b", "1/3", "2/3", 0.8911]], "relaxed_in": "r²SCAN", "before_relaxation": {"source": "a calculated one from the Alexandria database", "space_group": "P3m1", "cell": {"a": 5.047, "c": 8.21}, "sites": [["Sc", "1a", 0, 0, 0], ["Sc", "1a", 0, 0, 0.3787], ["Sc", "1b", "1/3", "2/3", 0.5141], ["Cu", "1c", "2/3", "1/3", 0.4402], ["Cu", "1c", "2/3", "1/3", 0.9428], ["Cu", "3d", 0.4978, 0.5022, 0.1964], ["Cu", "3d", 0.8351, 0.1649, 0.6894], ["In", "1b", "1/3", "2/3", 0.8891]]}}, "notes_on_the_results": {"notes": ["The relaxed crystal is itself among the listed phases, one from Alexandria.", "No lower state came from starting with parallel or opposed spins."]}, "run_times": {"relaxation_and_ground_state": ["The learned potential PET-MAD, first guess at the structure, which DFT may not use (12 atoms): 15 s on 4 vCPUs (AMD EPYC).", "r²SCAN single point, 10 runs (12 atoms): from 14 s (240 k-points, light settings) to 35 s (600 k-points) on 4 vCPUs (AMD EPYC), summing to 4.2 min.", "r²SCAN single point, 2 runs (24 atoms, 144 k-points, spin-polarised, light settings): 21 to 28 s each on 16 vCPUs (AMD EPYC).", "r²SCAN relaxation (12 atoms, 288 k-points, 5 steps): 20 s on 16 vCPUs (AMD EPYC).", "r²SCAN single point with band energies (12 atoms, 288 k-points, bands at 173 k-points): 19 s on 16 vCPUs (AMD EPYC).", "Together these used 41 vCPU-minutes."]}}